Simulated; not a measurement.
{"formula": "In3UPu2Te6", "space_group": "C2/m", "property": "Bader charges", "method": {"name": "r²SCAN+rVV10, with Bader's analysis of the density", "program": "our DFT code", "known_error": "In our tests on over 100 crystals, our DFT code's and VASP's mean charges of an element differed by 0.01 e in the median, and by about 0.3 e at most, in perchlorates, where our DFT code's match a calculation with all the electrons."}, "notes": ["A Bader charge is not an oxidation state: in a salt it's usually smaller, and in an alloy it also counts how the atoms share the space.", "Our own script averages the atoms' charges, and gives any maximum of the density on a bond between two like atoms of a non-metal or metalloid to those atoms.", "The values leave out spin–orbit coupling.", "The remaining notes are on the crystal's structure and ground state.", "A partly filled 5f shell has several states in r²SCAN, and a calculation can end in one that is up to 0.1 eV per atom above the lowest, with another gap and another ranking of the magnetic orders.", "The ground state's moments on uranium and plutonium are the spins alone, without the orbital moments that spin–orbit coupling brings. The real moments on uranium and plutonium, and their order, may be quite different, or they may vanish.", "Spin–orbit coupling, which is left out, splits the 5f bands of uranium and plutonium, and may change the band gap markedly.", "r²SCAN+rVV10 can choose the wrong magnetic order, or give one to a crystal that really has none."], "caution": "The crystal's structure or ground state is in some doubt; see the notes after the results.", "structure": {"cell": {"a": 7.74, "b": 13.435, "c": 8.419, "beta": 107.89}, "sites": [["In", "2a", 0, 0, 0], ["In", "4g", 0, 0.3335, 0], ["U", "2d", 0, 0.5, 0.5], ["Pu", "4h", 0, 0.1665, 0.5], ["Te", "4i", 0.2426, 0, 0.7254], ["Te", "8j", 0.2419, 0.3337, 0.7262]], "relaxed_in": "r²SCAN+rVV10", "starting_structure": "a calculated one from the Alexandria database"}, "values": {"mean_charges_e": {"In": 0.55, "U": 1.67, "Pu": 1.54, "Te": -1.07}, "mean_basin_volumes_Å3": {"In": 30.1, "U": 24.4, "Pu": 23.7, "Te": 42.4}}, "ground_state": {"method": "r²SCAN+rVV10", "program": "our DFT code", "energy_above_hull_meV_per_atom": 64, "magnetic_order": "antiferromagnetic"}, "notes_on_the_results": {"notes": ["The remaining notes are on the crystal's structure and ground state.", "In its magnetic order, a distortion shifts atoms by up to 0.01 Å, which is averaged out in the structure that is given.", "In r²SCAN+rVV10, a gap as narrow as this crystal's is often half the real one, or less."]}, "run_times": {"this_property": ["Our DFT code, r²SCAN+rVV10 single point with Bader charges (24 atoms, 54 k-points, spin-polarised): 35 min on 16 vCPUs (Intel Xeon)."]}}